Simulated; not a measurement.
{"title": "K dissolved in ZrN", "series": ["Guests in ZrN, on the Zr site", "K in conducting nitrides, on a metal's site"], "method": "Plane-wave PAW DFT in our DFT code, in a neutral periodic cell of the ideal crystal, of fixed size, at 0 K, with no zero-point energy or spin–orbit coupling. The learned potential PET-OMat-S 1.0 proposed starting structures, and gives none of the values. r²SCAN relaxed them with quicker settings: a 2×2×2 k-mesh, a smearing of 0.2 eV, coarser grids, larger cores for a host's late metals, and plane waves that fade out around 390 eV. r²SCAN's energies are single points at those structures, on a 6×6×6 mesh (interpolated from a coarser one) with that cutoff at 510 eV and a search for lower electronic and magnetic states, and are extrapolated from a smearing of 0.1 eV to none. PBEsol, RPBE and optB86b-vdW gave single points on the coarse mesh, with spin only where r²SCAN has moments and with those structures stretched to each one's own lattice, and take r²SCAN's correction for the mesh.", "definitions": "A solution energy is that of putting one guest atom in the crystal, and is positive where that costs energy. The guest comes from body-centred cubic K. A removed host atom goes to a reservoir at either of two limits. Each is where the host meets that pure element (hexagonal close-packed Zr; N₂ gas) or, if that comes first, where the other element's vacancies cost nothing. Each method has its own limits, which are named as in r²SCAN. These are outer bounds, which ignore antisites, the host's other compounds and any that the guest would form. A relaxation volume is by how much the defect would swell a free crystal, from the cell's pressure. The strain energy is roughly what that swelling would take off the solution energy, and hasn't been taken off. A route's highest saddle includes the making of any vacancy, and so is its activation energy in equilibrium, along its easiest direction. Routes and sites that aren't listed aren't compared, and may be lower.", "known_errors": "These solution energies haven't been checked against measurements. In compounds, activation energies were on average 51% off the measured ones, and 9 of 10 were too high. That misses our mark for the values. In tests, a final mesh 1.6 times as dense moved 9 solution energies by 0.03 eV on average (0.9% of their size, and 0.06 eV at most). Cells of twice the size moved 15 solution energies by 0.05 eV on average (1.4% of their size, and 0.19 eV at most). VASP in our DFT code's place moved 9 solution energies by 0.01 eV on average (0.3% of their size, and 0.03 eV at most).", "host": {"name": "ZrN", "structure": "rock salt", "space_group": "Fm-3m (225)", "r²SCAN lattice constants, Å": [4.586, 4.586, 4.586], "r²SCAN bulk modulus, GPa": 262, "supercell": "128 sites, at least 12.97 Å from their images", "formation energy, eV per atom": {"r²SCAN": -1.94, "PBEsol": -1.94, "RPBE": -1.54, "optB86b-vdW": -1.95}, "r²SCAN mean Bader charges, e": {"Zr": 1.98, "N": -1.98}, "r²SCAN chemical potentials, in eV from the pure elements'": {"Zr-rich (where N vacancies cost nothing)": {"Zr": -0.4, "N": -3.48}, "N-rich (where Zr vacancies cost nothing)": {"Zr": -2.62, "N": -1.26}}}, "sites": {"on the Zr site": {"solution energy, eV": {"against pure Zr": {"r²SCAN": 4.22, "PBEsol": 4.77, "RPBE": 4.54, "optB86b-vdW": 4.42}, "Zr-rich (where N vacancies cost nothing)": {"r²SCAN": 3.82, "PBEsol": 4.3, "RPBE": 4.09, "optB86b-vdW": 4.03}, "N-rich (where Zr vacancies cost nothing)": {"r²SCAN": 1.6, "PBEsol": 1.32, "RPBE": 2.12, "optB86b-vdW": 1.21}}, "agreement": "r²SCAN, PBEsol, RPBE and optB86b-vdW put its value against pure Zr from 4.22 to 4.77 eV, a spread of 13% of r²SCAN's value.", "in r²SCAN": {"guest's nearest atoms' distances, Å": {"N": [2.45, 2.45, 2.45, 2.45, 2.45, 2.45]}, "guest's Bader charge, e": 0.61, "guest's Bader volume, Å³": 12.5, "guest's moment, μB": 0.0, "relaxation volume, Å³": 6.3, "those distances in the perfect crystal, Å": {"N": [2.29, 2.29, 2.29, 2.29, 2.29, 2.29]}, "guest's distance from the site, Å": 0.0, "largest move of a host atom, Å": 0.16, "strain energy of the fixed cell, eV": 0.02, "atoms around the guest (x y z from it, Å)": "N 0.00 0.00 2.45; N 0.00 -2.45 0.00; N -2.45 0.00 0.00; N 2.45 0.00 0.00; N 0.00 0.00 -2.45; N 0.00 2.45 0.00; Zr -2.28 0.00 2.29; Zr 2.29 0.00 -2.29; Zr 0.00 2.29 -2.29; Zr -2.29 2.29 0.00; Zr -2.29 0.00 -2.29; Zr 0.00 -2.29 2.29; Zr 2.29 -2.29 0.00; Zr -2.29 -2.29 0.00; Zr 2.29 0.00 2.29; Zr 0.00 -2.29 -2.29; Zr 0.00 2.29 2.29; Zr 2.29 2.29 0.00"}}}, "compared": {"Zr-rich (where N vacancies cost nothing)": {"each route's highest saddle over the guest on its lowest site, eV": {"by Zr vacancies": {"r²SCAN": 6.32, "PBEsol": 7.17, "RPBE": 5.85, "optB86b-vdW": 6.96}}}, "N-rich (where Zr vacancies cost nothing)": {"each route's highest saddle over the guest on its lowest site, or in a pair with a vacancy where that lies lower, eV": {"by Zr vacancies": {"r²SCAN": 4.12, "PBEsol": 4.22, "RPBE": 3.92, "optB86b-vdW": 4.17}}, "such a pair's depth under the lowest site, with its vacancy paid for and with no clusters, eV": {"on Zr sites": {"r²SCAN": 0.01, "PBEsol": 0.03, "RPBE": 0.04, "optB86b-vdW": 0.03}}}}, "run_times": ["r²SCAN relaxation of the perfect supercell, in our DFT code (128 atoms): 57 s on 16 vCPUs (AMD EPYC).", "r²SCAN single points at the full cutoff, on the fine mesh with a search for lower electronic states, and on the coarse mesh, in our DFT code (128 atoms): 1,172 s on 16 vCPUs (Intel Xeon).", "single points in PBEsol, RPBE, optB86b-vdW, in our DFT code (128 atoms): 121 s on 8 vCPUs (AMD EPYC).", "relaxations of a reference crystal or molecule in each functional, in our DFT code, 8 runs (2 atoms): 6 to 15 s each on 8 vCPUs (AMD EPYC).", "a search for single sites' forms with the learned potential PET-OMat-S 1.0, which only proposes structures (128 atoms): 60 s on 4 vCPUs (AMD EPYC).", "r²SCAN relaxations of one site, in our DFT code (128 atoms): 82 s on 8 vCPUs (AMD EPYC 9755).", "r²SCAN single points at the full cutoff, on the fine mesh with a search for lower electronic states, and on the coarse mesh, in our DFT code (128 atoms): 33 s on one H100.", "single points in PBEsol, RPBE, optB86b-vdW, in our DFT code (128 atoms): 11 s on one H100."]}